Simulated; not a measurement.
{"formula": "TiAl2", "space_group": "I4_1/amd", "property": "Raman spectrum", "method": {"name": "harmonic modes at Γ, from force constants by perturbation theory in r²SCAN", "program": "The DFT code, with our own scripts for the modes and their symmetries", "known_error": "In our tests on 8 metals, half of 23 measured Raman lines were met within 2.1%, but three were 13 to 15% off."}, "notes": ["The lines' areas aren't calculated.", "The k-points can move a metal's low modes far: in our tests a denser mesh raised one by half in one metal, and made a large imaginary one real in another."], "caution": "Some of these results are doubtful; see the notes after them.", "values": {"lines_allowed_by_symmetry": 12, "strongest_line_cm-1": null, "strongest_line_percent_of_area": null, "strongest_line_efficiency_1e-9_per_cm_per_sr": null, "total_efficiency_1e-9_per_cm_per_sr": null, "lines": [{"frequency_cm-1": 133, "symmetry": "Eg", "kinetic_energy_and_motion": "Al 63%, Ti 37%"}, {"frequency_cm-1": 192, "symmetry": "B1g", "kinetic_energy_and_motion": "Ti 55%, Al 45%"}, {"frequency_cm-1": 232, "symmetry": "Eg", "kinetic_energy_and_motion": "Ti 64%, Al 36%"}, {"frequency_cm-1": 258, "symmetry": "A1g", "kinetic_energy_and_motion": "Ti 81%, Al 19%"}, {"frequency_cm-1": 275, "symmetry": "Eg", "kinetic_energy_and_motion": "Al 70%, Ti 30%"}, {"frequency_cm-1": 281, "symmetry": "B1g", "kinetic_energy_and_motion": "Al 83%, Ti 17%"}, {"frequency_cm-1": 299, "symmetry": "A1g", "kinetic_energy_and_motion": "Al 100%"}, {"frequency_cm-1": 311, "symmetry": "Eg", "kinetic_energy_and_motion": "Al 79%, Ti 21%"}, {"frequency_cm-1": 314, "symmetry": "A1g", "kinetic_energy_and_motion": "Al 81%, Ti 19%"}, {"frequency_cm-1": 340, "symmetry": "Eg", "kinetic_energy_and_motion": "Al 77%, Ti 23%"}, {"frequency_cm-1": 354, "symmetry": "B1g", "kinetic_energy_and_motion": "Al 72%, Ti 28%"}, {"frequency_cm-1": 371, "symmetry": "Eg", "kinetic_energy_and_motion": "Al 76%, Ti 24%"}], "optical_modes_by_where_symmetry_allows_them": {"Raman": "3A1g + 3B1g + 6Eg", "infrared": "2A2u + 5Eu", "neither Raman nor infrared": "3B2u"}}, "structure": {"origin_choice": 2, "cell": {"a": 3.95, "c": 24.167}, "sites": [["Ti", "8e", 0, 0.25, 0.2971], ["Al", "8e", 0, 0.25, 0.125], ["Al", "8e", 0, 0.25, 0.7887]], "relaxed_in": "r²SCAN", "starting_structure": "a calculated one from the Materials Project"}, "ground_state": {"method": "r²SCAN", "program": "dft", "energy_above_hull_meV_per_atom": 0, "magnetic_order": "none"}, "notes_on_the_results": {"notes": ["In r²SCAN the crystal has no gap, so any laser would be in resonance.", "A separate calculation of its harmonic spectrum, by frozen waves, found no imaginary mode at its own wavevectors."]}, "run_times": {"this_property": ["r²SCAN DFPT Γ-point phonons with their ground state (12 atoms, 484 k-points): 8.6 min on 16 vCPUs (AMD EPYC)."]}}